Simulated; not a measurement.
{"formula": "Sr3HfV2O9", "space_group": "C2", "property": "orbital make-up of the electronic states", "method": {"name": "r²SCAN+U (U = 1 eV on V), with Löwdin's projections of the states", "program": "our DFT code", "known_error": "In our tests on eleven compounds of Cr to Ni, VASP's U, which acts on other orbitals than our DFT code's, gave the d states 1 to 9 points more of the valence edge, in one made the lowest empty state another band's, and moved the d states' centre up by up to 0.4 eV and the anion's p down by up to 0.6 in the five where those were compared, while another choice of orbitals often changes a share by 10 to 60% of itself."}, "notes": ["Our DFT code projects the states on free atoms' orbitals, made orthogonal by Löwdin's method, and our own script averages over energy, so counts and shares are approximate.", "A shell's centre is the mean energy of the middle 80% of its filled states, over all its element's atoms, and its marks are the means around their 10% and 90% points. Its count includes its share of the bonds, so a formally empty shell has one too.", "What a shell has below the lowest energy that is counted, as in the 2s bands of N, O and F, is left out, so its count can be short.", "Energies are from the valence-band top, and states are counted down to −12 eV. A shell may have gaps between its marks, so its centre is a mean and needn't be a level. Weight in a distant band can pull a mark far out, and the centre too.", "The U lowers the filled states of the shell that it acts on and raises the empty ones, so these figures depend on its size.", "The shares of the highest filled and the lowest empty state are means over any states that are degenerate with them. Those within 0.3 eV can differ, since a flatter band nearby can outweigh that state.", "The rest of the states lies in shells that aren't named, such as most elements' outer s, or in no orbital, as between the atoms. Most metals' empty p shells aren't projected on, so their neighbours' counts and shares take in part of that weight.", "The empty d shell of Sr is projected on for the shares, and not for the counts.", "The d shell of Sr is wide enough to take in part of the neighbours' states, so its weight in the filled states can be too high.", "These states are calculated without spin–orbit coupling, which would split Hf 5d.", "The remaining notes are on the crystal's structure and ground state.", "r²SCAN+U can choose the wrong magnetic order, or give one to a crystal that really has none.", "A U can give moments to a compound with one d electron that really has none, as it does the metal SrVO₃, and VO₂, whose ions really pair.", "With a U, an order of the d orbitals can distort a crystal far more than it really does."], "caution": "The crystal's structure or ground state is in some doubt; see the notes after the results.", "values": {"filled_shells": {"Hf 5d": {"electrons_per_atom": 1.8, "centre_eV": -4.48, "lower_mark_eV": -5.7, "upper_mark_eV": -2.7}, "V 3d": {"electrons_per_atom": 2.9, "centre_eV": -3.74, "lower_mark_eV": -5.7, "upper_mark_eV": -0.2}, "O 2p": {"electrons_per_atom": 5.1, "centre_eV": -3.52, "lower_mark_eV": -5.5, "upper_mark_eV": -1.8}}, "shares_within_0.3_eV_of_the_valence_band_top_percent": {"V 3d": 66, "O 2p": 28, "Sr 4d": 2, "Hf 5d": 2, "the rest": 2}, "shares_within_0.3_eV_of_the_conduction_band_bottom_percent": {"V 3d": 78, "O 2p": 14, "Hf 5d": 5, "Sr 4d": 2, "the rest": 1}, "shares_of_the_highest_filled_state_percent": {"V 3d": 62, "O 2p": 34, "Sr 4d": 1, "Hf 5d": 1, "the rest": 2}, "shares_of_the_lowest_empty_state_percent": {"V 3d": 78, "O 2p": 11, "Hf 5d": 7, "Sr 4d": 2, "the rest": 1}}, "structure": {"cell": {"a": 9.714, "b": 5.549, "c": 6.838, "beta": 90.98}, "sites": [["Sr", "2a", 0, 0, 0], ["Sr", "4c", 0.1658, 0.5008, 0.3278], ["Hf", "2b", 0, 0.0014, 0.5], ["V", "4c", 0.1664, 0.5032, 0.8401], ["O", "2a", 0, 0.4882, 0], ["O", "4c", 0.0863, 0.7483, 0.6791], ["O", "4c", 0.0892, 0.2658, 0.6732], ["O", "4c", 0.1697, 0.0034, 0.3262], ["O", "4c", 0.2499, 0.718, 0.0044]], "relaxed_in": "r²SCAN+U (U = 1 eV on V)", "starting_structure": "a calculated one from the Alexandria database"}, "ground_state": {"method": "r²SCAN+U", "program": "our DFT code", "energy_above_hull_meV_per_atom": 19, "magnetic_order": "antiferromagnetic"}, "notes_on_the_results": {"notes": ["The remaining notes are on the crystal's structure and ground state.", "The crystal's relaxation began in space group P-3m1 with 15 atoms in the primitive cell, and didn't keep that symmetry.", "The electrons with a U may settle in several states, and this is the lowest that a search found in this cell."]}, "run_times": {"this_property": ["Our DFT code, r²SCAN+U single point with density of states, 2 runs (30 atoms, 90 k-points, 480-point k-mesh for the density of states, spin-polarised): 9.0 to 13 min each on 16 vCPUs (AMD EPYC).", "Of these, the runs added for the analysis of the shells (methods run: r²SCAN+U) used 2.4 vCPU-hours.", "Of these, the runs added for the analysis of the band edges (methods run: r²SCAN+U) used 3.6 vCPU-hours.", "A calculation may also rest on runs that weren't added for it."]}}